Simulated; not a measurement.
{"formula": "Au3Sn2Ge2", "space_group": "C2/m", "property": "relaxed structure and formation energy", "method": {"name": "r²SCAN", "program": "dft", "known_error": "On alloys and other crystals with few anions or none in our tests, it missed measured formation enthalpies by 0.05 eV per atom and volumes by 1.5% on average. Its competing phases and elements may have used any of our builds. Put on one zero, their energies agreed within 0.13 meV per atom in nine of ten, but about one magnetic run in fifty ended in another state."}, "notes": ["The values with spin–orbit coupling rest on a further run, with no atom moved. All the others leave it out.", "The hull is built from a list of measured and predicted phases of these elements, in the same method. Most of those were relaxed by a learned potential and then loosely by DFT, which in a few left the potential's cell as it was.", "In our tests the cohesive energies of 22 transition metals missed by 0.4 eV per atom on average, and a compound carries its elements' errors in proportion.", "The states at the Fermi level are averaged over about 0.1 eV.", "A label such as Au1 counts that element's sites, in the structure's order.", "The formation energy is relative to fcc Au, grey Sn and diamond Ge.", "Our list of phases has no other structure of this formula, so none was compared.", "r²SCAN puts grey tin, the reference for Sn, about 0.1 eV per atom too far below white tin, the metal (against the real difference in Mehl et al., arXiv:2010.07168). So a metal's formation energy can be about 0.1 eV too high for each Sn atom, as our fit to measured intermetallics also finds, with a wide scatter. That changes its energy above the hull only where elemental Sn is a competing phase."], "structure": {"cell": {"a": 12.19, "b": 3.947, "c": 7.566, "beta": 122.82}, "sites": [["Au", "2a", 0, 0, 0], ["Au", "4i", 0.1455, 0, 0.625], ["Sn", "4i", 0.4014, 0, 0.6684], ["Ge", "4i", 0.2278, 0, 0.084]], "relaxed_in": "r²SCAN", "before_relaxation": {"source": "a calculated one from the Alexandria database", "space_group": "C2/m", "cell": {"a": 12.049, "b": 4.147, "c": 7.263, "beta": 120.32}, "sites": [["Au", "2a", 0, 0, 0], ["Au", "4i", 0.142, 0, 0.6358], ["Sn", "4i", 0.403, 0, 0.6647], ["Ge", "4i", 0.2343, 0, 0.1027]]}}, "values": {"formation_energy_eV_per_atom": 0.037, "energy_above_hull_meV_per_atom": 111, "cohesive_energy_eV_per_atom": 3.47, "band_gap_eV": 0.0, "states_at_fermi_level_per_eV_per_atom": 0.32, "unenhanced_sommerfeld_coefficient_mJ_per_K2_per_mol_of_atoms": 0.75, "density_g_per_cm3": 10.57, "volume_Å3_per_atom": 21.85, "magnetic_order": "none", "formation_energy_with_spin_orbit_eV_per_atom": 0.033, "band_gap_with_spin_orbit_eV": 0.0, "states_at_fermi_level_with_spin_orbit_per_eV_per_atom": 0.32, "dimensions_of_bonding": 3, "is_polar": false, "nearest_neighbours_Å": {"Au–Ge": 2.49, "Au–Sn": 2.79}, "neighbours": {"Au1": "2 Ge at 2.49 Å (180° apart) and 4 Sn at 2.89 Å", "Au2": "3 Ge (2 at 2.73 and 1 at 3.05 Å), 3 Sn (2 at 2.79 and 1 at 2.95 Å) and 1 Au at 2.98 Å", "Sn": "5 Au (2 at 2.79, 2 at 2.89 and 1 at 2.95 Å) [square pyramid]", "Ge": "4 Au (1 at 2.49, 2 at 2.73 and 1 at 3.05 Å) and 2 Ge at 2.56 Å"}, "shortest_distances_of_other_pairs_Å": {"Sn–Ge": 3.62, "Sn–Sn": 3.72}, "lowest_mixture_of_other_formulas": [{"formula": "AuSn", "space_group": "P6_3/mmc", "share_of_atoms": 0.571, "formation_energy_eV_per_atom": -0.13, "structure_is_from": "the Materials Project"}, {"formula": "Ge", "share_of_atoms": 0.286}, {"formula": "Au", "share_of_atoms": 0.143}], "energy_above_that_mixture_meV_per_atom": 111}, "notes_on_the_results": {"notes": ["DFT reaches this structure both by itself and after a learned potential has taken the relaxation's first steps. No distortion of lower symmetry was looked for, except any that an order of spins or orbitals brings, so the crystal may be unstable against one.", "No lower state came from starting with parallel spins."]}, "run_times": {"relaxation_and_ground_state": ["The learned potential PET-MAD, first guess at the structure, which DFT may not use (7 atoms): 11 s on 4 vCPUs (AMD EPYC).", "r²SCAN single point, 5 runs (7 atoms): from 11 s (225 k-points, light settings) to 18 s (225 k-points, spin-polarised, light settings) on 4 vCPUs (AMD EPYC), summing to 70 s.", "r²SCAN single point (7 atoms, 640 k-points): 11 s on 16 vCPUs (AMD EPYC).", "r²SCAN relaxation, 3 runs (7 atoms): from 13 s (240 k-points, 8 steps) to 19 s (640 k-points, 6 steps) on 16 vCPUs (AMD EPYC), summing to 50 s.", "r²SCAN relaxation (7 atoms, 108 k-points, 6 steps): 17 s on 4 vCPUs (AMD EPYC).", "r²SCAN single point with band energies (7 atoms, 288 k-points, bands at 451 k-points): 15 s on 16 vCPUs (AMD EPYC).", "r²SCAN single point with density of states (7 atoms, 135 k-points, 1,080-point k-mesh for the density of states): 13 s on 16 vCPUs (AMD EPYC).", "r²SCAN+SOC single point with density of states (7 atoms, 135 k-points, 1,080-point k-mesh for the density of states): 31 s on 16 vCPUs (AMD EPYC).", "Together these used 39 vCPU-minutes."]}}